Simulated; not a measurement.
{"series": "Ions by the loss of X from Rh(CO)X, in the gas", "what_changes": "the ligand X", "about": "These values are gathered from the members' own records, and the series may have further members that aren't given here. A pair of members is compared in the methods that have both. The methods disagree on it if two put it in opposite orders, each by more than any stated margin, and it's otherwise too close to tell if one is within that margin. Signs are counted likewise. A percentage is null where the mean size is within the margin. Agreement between methods doesn't show that they're right.", "quantities": [{"quantity": "the threshold at 0 K of dissociative attachment, with the electron on what is lost, in eV", "methods_and_checks": ["A threshold is the least energy that an electron has to bring for the parts at rest, with no barrier or resonance calculated, and a negative one means that the step gives out energy. Single points in PySCF, in a triple-zeta basis with diffuse functions (quadruple zeta for CCSD(T)), on ωB97X-D3(BJ) structures, with a shared spin–orbit shift and, unless the value is vertical, zero-point energy. A member may never have been made. Each ion has the lowest form that any start reached. Other isomers weren't searched for, and may lie lower. Thresholds of attachment aren't checked against measurements."], "members": [{"member": "e⁻ + RhCp(CO) → Rh(CO) + Cp⁻ (X = Cp)", "note": "The methods disagree on the spin of RhCp(CO): the triplet is lower in r²SCAN-D4, by up to 0.03 eV. The relaxed RhCp(CO) is taken as the singlet in every method. ωB97M-V is 0.35 eV from CCSD(T) for this value, so the main value is unsure.", "ωB97M-V": 1.06, "PBE0-D3(BJ)": 1.18, "r²SCAN-D4": 1.34, "B2GP-PLYP-D3(BJ)": 1.34, "CCSD(T)": 1.41}, {"member": "e⁻ + Rh(MeCp)(CO) → Rh(CO) + MeCp⁻ (X = MeCp, methylcyclopentadienyl)", "note": "The triplet of Rh(MeCp)(CO) lies too close to its singlet to be sure of its spin.", "ωB97M-V": 1.23, "PBE0-D3(BJ)": 1.35, "r²SCAN-D4": 1.53, "B2GP-PLYP-D3(BJ)": 1.57}, {"member": "e⁻ + Rh(EtCp)(CO) → Rh(CO) + EtCp⁻ (X = EtCp, ethylcyclopentadienyl)", "note": "The triplet of Rh(EtCp)(CO) lies too close to its singlet to be sure of its spin.", "ωB97M-V": 1.2, "PBE0-D3(BJ)": 1.32, "r²SCAN-D4": 1.49, "B2GP-PLYP-D3(BJ)": 1.53}, {"member": "e⁻ + Rh(C5Me5)(CO) → Rh(CO) + C5Me5⁻ (X = C5Me5, pentamethylcyclopentadienyl)", "note": "The methods disagree on the spin of Rh(C5Me5)(CO): the triplet is lower in r²SCAN-D4, by up to 0.02 eV. The relaxed Rh(C5Me5)(CO) is taken as the singlet in every method.", "ωB97M-V": 1.51, "PBE0-D3(BJ)": 1.64, "r²SCAN-D4": 1.83, "B2GP-PLYP-D3(BJ)": 1.99}, {"member": "e⁻ + Rh(allyl)(CO) → Rh(CO) + allyl⁻ (X = allyl, allyl)", "note": "ωB97M-V is 0.36 eV from CCSD(T) for this value, so the main value is unsure.", "ωB97M-V": 2.22, "PBE0-D3(BJ)": 2.41, "r²SCAN-D4": 2.58, "B2GP-PLYP-D3(BJ)": 2.6, "CCSD(T)": 2.59}, {"member": "e⁻ + RhH(CO) → Rh(CO) + H⁻ (X = H)", "ωB97M-V": 1.88, "PBE0-D3(BJ)": 2.12, "r²SCAN-D4": 2.24, "B2GP-PLYP-D3(BJ)": 2.22, "CCSD(T)": 2.16}, {"member": "e⁻ + RhMe(CO) → Rh(CO) + CH3⁻ (X = Me)", "ωB97M-V": 2.07, "PBE0-D3(BJ)": 2.34, "r²SCAN-D4": 2.5, "B2GP-PLYP-D3(BJ)": 2.39, "CCSD(T)": 2.35}, {"member": "e⁻ + Rh(SiH3)(CO) → Rh(CO) + SiH3⁻ (X = SiH3, silyl)", "note": "ωB97M-V is 0.35 eV from CCSD(T) for this value, so the main value is unsure.", "ωB97M-V": 1.25, "PBE0-D3(BJ)": 1.5, "r²SCAN-D4": 1.7, "B2GP-PLYP-D3(BJ)": 1.82, "CCSD(T)": 1.61}, {"member": "e⁻ + RhCl(CO) → Rh(CO) + Cl⁻ (X = Cl)", "note": "The singlet of RhCl(CO) lies too close to its triplet to be sure of its spin.", "ωB97M-V": -0.3, "PBE0-D3(BJ)": -0.12, "r²SCAN-D4": -0.04, "B2GP-PLYP-D3(BJ)": -0.36, "CCSD(T)": -0.25}, {"member": "e⁻ + RhBr(CO) → Rh(CO) + Br⁻ (X = Br)", "ωB97M-V": -0.54, "PBE0-D3(BJ)": -0.37, "r²SCAN-D4": -0.31, "B2GP-PLYP-D3(BJ)": -0.58, "CCSD(T)": -0.5}, {"member": "e⁻ + Rh(acac)(CO) → Rh(CO) + acac⁻ (X = acac, acetylacetonato)", "ωB97M-V": 0.61, "PBE0-D3(BJ)": 0.73, "r²SCAN-D4": 0.98, "B2GP-PLYP-D3(BJ)": 0.69}, {"member": "e⁻ + Rh(hfac)(CO) → Rh(CO) + hfac⁻ (X = hfac, hexafluoroacetylacetonato)", "ωB97M-V": -0.42, "PBE0-D3(BJ)": -0.31, "r²SCAN-D4": -0.1, "B2GP-PLYP-D3(BJ)": -0.39}, {"member": "e⁻ + Rh(thd)(CO) → Rh(CO) + thd⁻ (X = thd, 2,2,6,6-tetramethyl-3,5-heptanedionato)", "ωB97M-V": 0.6, "PBE0-D3(BJ)": 0.74, "r²SCAN-D4": 0.97, "B2GP-PLYP-D3(BJ)": 0.72}, {"member": "e⁻ + Rh(Me-amd)(CO) → Rh(CO) + Me-amd⁻ (X = Me-amd, N,N'-dimethylacetamidinato)", "ωB97M-V": 1.34, "PBE0-D3(BJ)": 1.53, "r²SCAN-D4": 1.68, "B2GP-PLYP-D3(BJ)": 1.6}, {"member": "e⁻ + Rh(iPr-amd)(CO) → Rh(CO) + iPr-amd⁻ (X = iPr-amd, N,N'-diisopropylacetamidinato)", "ωB97M-V": 1.24, "PBE0-D3(BJ)": 1.44, "r²SCAN-D4": 1.58, "B2GP-PLYP-D3(BJ)": 1.53}], "agreement": {"margin": 0.05, "all methods": {"on_each_member's_sign": {"agree": 14, "disagree": 0, "too_close_to_tell": 1}, "on_each_pair's_order": {"agree": 95, "disagree": 1, "too_close_to_tell": 9}}, "PBE0-D3(BJ) against ωB97M-V": {"on_each_member's_sign": {"agree": 15, "disagree": 0}, "on_each_pair's_order": {"agree": 97, "disagree": 0, "too_close_to_tell": 8}, "mean_difference": 0.17, "mean_absolute_difference_as_percent_of_the_mean_size": 14.6, "mean_absolute_difference_in_changes_between_members_as_percent_of_their_mean_size": 6.2}, "r²SCAN-D4 against ωB97M-V": {"on_each_member's_sign": {"agree": 14, "disagree": 0, "too_close_to_tell": 1}, "on_each_pair's_order": {"agree": 97, "disagree": 0, "too_close_to_tell": 8}, "mean_difference": 0.335, "mean_absolute_difference_as_percent_of_the_mean_size": 28.7, "mean_absolute_difference_in_changes_between_members_as_percent_of_their_mean_size": 7.0}, "B2GP-PLYP-D3(BJ) against ωB97M-V": {"on_each_member's_sign": {"agree": 15, "disagree": 0}, "on_each_pair's_order": {"agree": 95, "disagree": 1, "too_close_to_tell": 9}, "mean_difference": 0.248, "mean_absolute_difference_as_percent_of_the_mean_size": 22.4, "mean_absolute_difference_in_changes_between_members_as_percent_of_their_mean_size": 21.7}, "CCSD(T) against ωB97M-V": {"on_each_member's_sign": {"agree": 7, "disagree": 0}, "on_each_pair's_order": {"agree": 21, "disagree": 0}, "mean_difference": 0.247, "mean_absolute_difference_as_percent_of_the_mean_size": 18.6, "mean_absolute_difference_in_changes_between_members_as_percent_of_their_mean_size": 12.1}}}, {"quantity": "the threshold at 0 K of dissociative ionisation, in eV", "methods_and_checks": ["A threshold is the least energy that an electron has to bring for the parts at rest, with no barrier or resonance calculated, and a negative one means that the step gives out energy. Single points in PySCF, in a triple-zeta basis with diffuse functions (quadruple zeta for CCSD(T)), on ωB97X-D3(BJ) structures, with a shared spin–orbit shift and, unless the value is vertical, zero-point energy. A member may never have been made. Each ion has the lowest form that any start reached. Other isomers weren't searched for, and may lie lower. The check that follows covers only the members that are marked as within it. On 16 measured thresholds of dissociative ionisation (of halomethanes, three hydrides and three carbonyls), ωB97M-V is off by a mean of 0.25 eV (2.1%), which passes the limit of 3% that was set beforehand, as do its trends."], "members": [{"member": "e⁻ + RhCp(CO) → Rh(CO)⁺ + Cp + 2 e⁻ (X = Cp)", "note": "The methods disagree on the spin of RhCp(CO): the triplet is lower in r²SCAN-D4, by up to 0.03 eV. The relaxed RhCp(CO) is taken as the singlet in every method. ωB97M-V is 0.57 eV from CCSD(T) for this value, so the main value is unsure. Its own record has more doubts.", "ωB97M-V": 10.52, "PBE0-D3(BJ)": 10.7, "r²SCAN-D4": 10.97, "B2GP-PLYP-D3(BJ)": 11.15, "CCSD(T)": 11.09}, {"member": "e⁻ + Rh(MeCp)(CO) → Rh(CO)⁺ + MeCp + 2 e⁻ (X = MeCp, methylcyclopentadienyl)", "note": "The triplet of Rh(MeCp)(CO) lies too close to its singlet to be sure of its spin.", "ωB97M-V": 10.51, "PBE0-D3(BJ)": 10.69, "r²SCAN-D4": 10.98, "B2GP-PLYP-D3(BJ)": 11.19}, {"member": "e⁻ + Rh(EtCp)(CO) → Rh(CO)⁺ + EtCp + 2 e⁻ (X = EtCp, ethylcyclopentadienyl)", "note": "The triplet of Rh(EtCp)(CO) lies too close to its singlet to be sure of its spin.", "ωB97M-V": 10.55, "PBE0-D3(BJ)": 10.72, "r²SCAN-D4": 11.01, "B2GP-PLYP-D3(BJ)": 11.24}, {"member": "e⁻ + Rh(C5Me5)(CO) → Rh(CO)⁺ + C5Me5 + 2 e⁻ (X = C5Me5, pentamethylcyclopentadienyl)", "note": "The methods disagree on the spin of Rh(C5Me5)(CO): the triplet is lower in r²SCAN-D4, by up to 0.02 eV. The relaxed Rh(C5Me5)(CO) is taken as the singlet in every method.", "ωB97M-V": 10.45, "PBE0-D3(BJ)": 10.63, "r²SCAN-D4": 10.93, "B2GP-PLYP-D3(BJ)": 11.28}, {"member": "e⁻ + Rh(allyl)(CO) → Rh(CO)⁺ + allyl + 2 e⁻ (X = allyl, allyl)", "note": "ωB97M-V is 0.53 eV from CCSD(T) for this value, so the main value is unsure. CCSD(T) is unsure, since its triples move it by 0.88 eV for this value.", "ωB97M-V": 10.39, "PBE0-D3(BJ)": 10.6, "r²SCAN-D4": 10.86, "B2GP-PLYP-D3(BJ)": 11.04, "CCSD(T)": 10.92}, {"member": "e⁻ + RhH(CO) → Rh(CO)⁺ + H + 2 e⁻ (X = H)", "note": "ωB97M-V is 0.42 eV from CCSD(T) for this value, so the main value is unsure. CCSD(T) is unsure, since its triples move it by 0.60 eV for this value.", "ωB97M-V": 10.32, "PBE0-D3(BJ)": 10.5, "r²SCAN-D4": 10.86, "B2GP-PLYP-D3(BJ)": 10.7, "CCSD(T)": 10.74}, {"member": "e⁻ + RhMe(CO) → Rh(CO)⁺ + CH3 + 2 e⁻ (X = Me)", "note": "ωB97M-V is 0.46 eV from CCSD(T) for this value, so the main value is unsure. CCSD(T) is unsure, since its triples move it by 0.76 eV for this value.", "ωB97M-V": 9.81, "PBE0-D3(BJ)": 10.07, "r²SCAN-D4": 10.31, "B2GP-PLYP-D3(BJ)": 10.32, "CCSD(T)": 10.26}, {"member": "e⁻ + Rh(SiH3)(CO) → Rh(CO)⁺ + SiH3 + 2 e⁻ (X = SiH3, silyl)", "note": "ωB97M-V is 0.46 eV from CCSD(T) for this value, so the main value is unsure. CCSD(T) is unsure, since its triples move it by 0.78 eV for this value.", "ωB97M-V": 10.38, "PBE0-D3(BJ)": 10.61, "r²SCAN-D4": 10.92, "B2GP-PLYP-D3(BJ)": 11.03, "CCSD(T)": 10.84}, {"member": "e⁻ + RhCl(CO) → Rh(CO)⁺ + Cl + 2 e⁻ (X = Cl)", "note": "The singlet of RhCl(CO) lies too close to its triplet to be sure of its spin.", "ωB97M-V": 10.97, "PBE0-D3(BJ)": 11.2, "r²SCAN-D4": 11.48, "B2GP-PLYP-D3(BJ)": 11.12, "CCSD(T)": 11.14}, {"member": "e⁻ + RhBr(CO) → Rh(CO)⁺ + Br + 2 e⁻ (X = Br)", "ωB97M-V": 10.37, "PBE0-D3(BJ)": 10.69, "r²SCAN-D4": 10.97, "B2GP-PLYP-D3(BJ)": 10.63, "CCSD(T)": 10.62}, {"member": "e⁻ + Rh(acac)(CO) → Rh(CO)⁺ + acac + 2 e⁻ (X = acac, acetylacetonato)", "ωB97M-V": 11.0, "PBE0-D3(BJ)": 11.21, "r²SCAN-D4": 11.63, "B2GP-PLYP-D3(BJ)": 11.47}, {"member": "e⁻ + Rh(hfac)(CO) → Rh(CO)⁺ + hfac + 2 e⁻ (X = hfac, hexafluoroacetylacetonato)", "ωB97M-V": 11.27, "PBE0-D3(BJ)": 11.47, "r²SCAN-D4": 11.86, "B2GP-PLYP-D3(BJ)": 11.75}, {"member": "e⁻ + Rh(thd)(CO) → Rh(CO)⁺ + thd + 2 e⁻ (X = thd, 2,2,6,6-tetramethyl-3,5-heptanedionato)", "ωB97M-V": 11.1, "PBE0-D3(BJ)": 11.31, "r²SCAN-D4": 11.72, "B2GP-PLYP-D3(BJ)": 11.59}, {"member": "e⁻ + Rh(Me-amd)(CO) → Rh(CO)⁺ + Me-amd + 2 e⁻ (X = Me-amd, N,N'-dimethylacetamidinato)", "ωB97M-V": 10.7, "PBE0-D3(BJ)": 10.89, "r²SCAN-D4": 11.2, "B2GP-PLYP-D3(BJ)": 11.34}, {"member": "e⁻ + Rh(iPr-amd)(CO) → Rh(CO)⁺ + iPr-amd + 2 e⁻ (X = iPr-amd, N,N'-diisopropylacetamidinato)", "ωB97M-V": 10.82, "PBE0-D3(BJ)": 11.02, "r²SCAN-D4": 11.32, "B2GP-PLYP-D3(BJ)": 11.49}], "agreement": {"margin": 0.05, "all methods": {"on_each_member's_sign": {"agree": 15, "disagree": 0}, "on_each_pair's_order": {"agree": 79, "disagree": 12, "too_close_to_tell": 14}}, "PBE0-D3(BJ) against ωB97M-V": {"on_each_member's_sign": {"agree": 15, "disagree": 0}, "on_each_pair's_order": {"agree": 91, "disagree": 1, "too_close_to_tell": 13}, "mean_difference": 0.21, "mean_absolute_difference_as_percent_of_the_mean_size": 2.0, "mean_absolute_difference_in_changes_between_members_as_percent_of_their_mean_size": 9.5}, "r²SCAN-D4 against ωB97M-V": {"on_each_member's_sign": {"agree": 15, "disagree": 0}, "on_each_pair's_order": {"agree": 88, "disagree": 0, "too_close_to_tell": 17}, "mean_difference": 0.524, "mean_absolute_difference_as_percent_of_the_mean_size": 4.9, "mean_absolute_difference_in_changes_between_members_as_percent_of_their_mean_size": 16.3}, "B2GP-PLYP-D3(BJ) against ωB97M-V": {"on_each_member's_sign": {"agree": 15, "disagree": 0}, "on_each_pair's_order": {"agree": 87, "disagree": 7, "too_close_to_tell": 11}, "mean_difference": 0.545, "mean_absolute_difference_as_percent_of_the_mean_size": 5.1, "mean_absolute_difference_in_changes_between_members_as_percent_of_their_mean_size": 47.7}, "CCSD(T) against ωB97M-V": {"on_each_member's_sign": {"agree": 7, "disagree": 0}, "on_each_pair's_order": {"agree": 16, "disagree": 0, "too_close_to_tell": 5}, "mean_difference": 0.407, "mean_absolute_difference_as_percent_of_the_mean_size": 3.9, "mean_absolute_difference_in_changes_between_members_as_percent_of_their_mean_size": 46.2}}}, {"quantity": "the threshold at 0 K of dissociative attachment, with the electron on what remains, in eV", "methods_and_checks": ["A threshold is the least energy that an electron has to bring for the parts at rest, with no barrier or resonance calculated, and a negative one means that the step gives out energy. Single points in PySCF, in a triple-zeta basis with diffuse functions (quadruple zeta for CCSD(T)), on ωB97X-D3(BJ) structures, with a shared spin–orbit shift and, unless the value is vertical, zero-point energy. A member may never have been made. Each ion has the lowest form that any start reached. Other isomers weren't searched for, and may lie lower. Thresholds of attachment aren't checked against measurements."], "members": [{"member": "e⁻ + RhCp(CO) → Rh(CO)⁻ + Cp (X = Cp)", "note": "The methods disagree on the spin of RhCp(CO): the triplet is lower in r²SCAN-D4, by up to 0.03 eV. The relaxed RhCp(CO) is taken as the singlet in every method.", "ωB97M-V": 1.99, "PBE0-D3(BJ)": 1.73, "r²SCAN-D4": 1.62, "B2GP-PLYP-D3(BJ)": 1.59, "CCSD(T)": 1.76}, {"member": "e⁻ + Rh(MeCp)(CO) → Rh(CO)⁻ + MeCp (X = MeCp, methylcyclopentadienyl)", "note": "The triplet of Rh(MeCp)(CO) lies too close to its singlet to be sure of its spin.", "ωB97M-V": 1.98, "PBE0-D3(BJ)": 1.72, "r²SCAN-D4": 1.62, "B2GP-PLYP-D3(BJ)": 1.64}, {"member": "e⁻ + Rh(EtCp)(CO) → Rh(CO)⁻ + EtCp (X = EtCp, ethylcyclopentadienyl)", "note": "The triplet of Rh(EtCp)(CO) lies too close to its singlet to be sure of its spin.", "ωB97M-V": 2.01, "PBE0-D3(BJ)": 1.76, "r²SCAN-D4": 1.65, "B2GP-PLYP-D3(BJ)": 1.68}, {"member": "e⁻ + Rh(C5Me5)(CO) → Rh(CO)⁻ + C5Me5 (X = C5Me5, pentamethylcyclopentadienyl)", "note": "The methods disagree on the spin of Rh(C5Me5)(CO): the triplet is lower in r²SCAN-D4, by up to 0.02 eV. The relaxed Rh(C5Me5)(CO) is taken as the singlet in every method.", "ωB97M-V": 1.92, "PBE0-D3(BJ)": 1.66, "r²SCAN-D4": 1.58, "B2GP-PLYP-D3(BJ)": 1.72}, {"member": "e⁻ + Rh(allyl)(CO) → Rh(CO)⁻ + allyl (X = allyl, allyl)", "ωB97M-V": 1.86, "PBE0-D3(BJ)": 1.64, "r²SCAN-D4": 1.5, "B2GP-PLYP-D3(BJ)": 1.49, "CCSD(T)": 1.6}, {"member": "e⁻ + RhH(CO) → Rh(CO)⁻ + H (X = H)", "note": "ωB97M-V is 0.37 eV from CCSD(T) for this value, so the main value is unsure.", "ωB97M-V": 1.79, "PBE0-D3(BJ)": 1.53, "r²SCAN-D4": 1.51, "B2GP-PLYP-D3(BJ)": 1.15, "CCSD(T)": 1.42}, {"member": "e⁻ + RhMe(CO) → Rh(CO)⁻ + CH3 (X = Me)", "ωB97M-V": 1.27, "PBE0-D3(BJ)": 1.1, "r²SCAN-D4": 0.96, "B2GP-PLYP-D3(BJ)": 0.76, "CCSD(T)": 0.94}, {"member": "e⁻ + Rh(SiH3)(CO) → Rh(CO)⁻ + SiH3 (X = SiH3, silyl)", "ωB97M-V": 1.85, "PBE0-D3(BJ)": 1.64, "r²SCAN-D4": 1.56, "B2GP-PLYP-D3(BJ)": 1.48, "CCSD(T)": 1.52}, {"member": "e⁻ + RhCl(CO) → Rh(CO)⁻ + Cl (X = Cl)", "note": "ωB97M-V is 0.61 eV from CCSD(T) for this value, so the main value is unsure. The singlet of RhCl(CO) lies too close to its triplet to be sure of its spin.", "ωB97M-V": 2.43, "PBE0-D3(BJ)": 2.23, "r²SCAN-D4": 2.12, "B2GP-PLYP-D3(BJ)": 1.57, "CCSD(T)": 1.82}, {"member": "e⁻ + RhBr(CO) → Rh(CO)⁻ + Br (X = Br)", "note": "ωB97M-V is 0.54 eV from CCSD(T) for this value, so the main value is unsure.", "ωB97M-V": 1.84, "PBE0-D3(BJ)": 1.72, "r²SCAN-D4": 1.61, "B2GP-PLYP-D3(BJ)": 1.07, "CCSD(T)": 1.3}, {"member": "e⁻ + Rh(acac)(CO) → Rh(CO)⁻ + acac (X = acac, acetylacetonato)", "ωB97M-V": 2.47, "PBE0-D3(BJ)": 2.24, "r²SCAN-D4": 2.28, "B2GP-PLYP-D3(BJ)": 1.91}, {"member": "e⁻ + Rh(hfac)(CO) → Rh(CO)⁻ + hfac (X = hfac, hexafluoroacetylacetonato)", "ωB97M-V": 2.73, "PBE0-D3(BJ)": 2.5, "r²SCAN-D4": 2.51, "B2GP-PLYP-D3(BJ)": 2.19}, {"member": "e⁻ + Rh(thd)(CO) → Rh(CO)⁻ + thd (X = thd, 2,2,6,6-tetramethyl-3,5-heptanedionato)", "ωB97M-V": 2.56, "PBE0-D3(BJ)": 2.34, "r²SCAN-D4": 2.37, "B2GP-PLYP-D3(BJ)": 2.03}, {"member": "e⁻ + Rh(Me-amd)(CO) → Rh(CO)⁻ + Me-amd (X = Me-amd, N,N'-dimethylacetamidinato)", "ωB97M-V": 2.17, "PBE0-D3(BJ)": 1.93, "r²SCAN-D4": 1.84, "B2GP-PLYP-D3(BJ)": 1.79}, {"member": "e⁻ + Rh(iPr-amd)(CO) → Rh(CO)⁻ + iPr-amd (X = iPr-amd, N,N'-diisopropylacetamidinato)", "ωB97M-V": 2.29, "PBE0-D3(BJ)": 2.05, "r²SCAN-D4": 1.96, "B2GP-PLYP-D3(BJ)": 1.93}], "agreement": {"margin": 0.05, "all methods": {"on_each_member's_sign": {"agree": 15, "disagree": 0}, "on_each_pair's_order": {"agree": 79, "disagree": 12, "too_close_to_tell": 14}}, "PBE0-D3(BJ) against ωB97M-V": {"on_each_member's_sign": {"agree": 15, "disagree": 0}, "on_each_pair's_order": {"agree": 91, "disagree": 1, "too_close_to_tell": 13}, "mean_difference": -0.225, "mean_absolute_difference_as_percent_of_the_mean_size": 10.8, "mean_absolute_difference_in_changes_between_members_as_percent_of_their_mean_size": 9.8}, "r²SCAN-D4 against ωB97M-V": {"on_each_member's_sign": {"agree": 15, "disagree": 0}, "on_each_pair's_order": {"agree": 88, "disagree": 0, "too_close_to_tell": 17}, "mean_difference": -0.298, "mean_absolute_difference_as_percent_of_the_mean_size": 14.3, "mean_absolute_difference_in_changes_between_members_as_percent_of_their_mean_size": 17.1}, "B2GP-PLYP-D3(BJ) against ωB97M-V": {"on_each_member's_sign": {"agree": 15, "disagree": 0}, "on_each_pair's_order": {"agree": 87, "disagree": 7, "too_close_to_tell": 11}, "mean_difference": -0.477, "mean_absolute_difference_as_percent_of_the_mean_size": 23.0, "mean_absolute_difference_in_changes_between_members_as_percent_of_their_mean_size": 47.5}, "CCSD(T) against ωB97M-V": {"on_each_member's_sign": {"agree": 7, "disagree": 0}, "on_each_pair's_order": {"agree": 17, "disagree": 0, "too_close_to_tell": 4}, "mean_difference": -0.381, "mean_absolute_difference_as_percent_of_the_mean_size": 20.5, "mean_absolute_difference_in_changes_between_members_as_percent_of_their_mean_size": 44.6}}}]}